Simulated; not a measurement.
{"film": "amorphous In–Zn oxide (In:Zn = 1:3)", "defect": "one H in an oxygen vacancy", "method": "Plane-wave PAW DFT in VASP 6.6.1, with the potentials In_d, Ga_d_GW, Zn, O and H, at 450 eV, in a periodic amorphous cell of about 72 metal atoms, made self-consistent at the one k-point (¼, ¼, ¼). Each run begins with a rough one in PBEsol, which in a charged cell gives a BRMIX warning, as it starts from neutral atoms. Every run is a single point at a structure that r²SCAN relaxed in our DFT code, in a cell that a learned potential had quenched. A defect's structure is a minimum from a search about one site. It needn't be the lowest there, nor its charge the stable one. The cell has one defect for about 100 O, and a uniform background cancels any charge. Its O are matched to the perfect film's by the least movement, which also names any vacant site, and a distance from the defect is from the nearest of that site and its H. r²SCAN and LAK are meta-GGAs, and HSE06 is a screened hybrid. A quadrupole coupling, as NMR sees it, is C_Q = eQV_zz/h, where V_zz is the largest principal value in size of the electric field gradient at the nucleus, with the atoms at rest and no spin. η is that tensor's asymmetry, from 0 to 1, and near 1 the sign of C_Q means little. Q is 2.85783 for ²H, −25.58 for ¹⁷O, 772 for ¹¹⁵In, 107 for ⁷¹Ga and 122 for ⁶⁷Zn, in mb (Pyykkö, Mol. Phys. 116, 1328, 2018), the last good to 8%. The cores are frozen, so their polarisation is left out. The atoms described are any H, any hydroxyl's O, the nearest metal to any H on metal and, where electrons are trapped, the nearby metal or pair of metals whose spheres gain most s electrons in r²SCAN. Beside an H, those must also match the metals that hold the electrons in our DFT code. If that leaves no O or no metal, the most changed one is added, which is that within 4 Å whose 1s level the defect moves most, up or down. In, Ga and Zn count as bonded to O within 2.65, 2.35 and 2.5 Å, and to H within 2.45, 2.2 and 2.25, and H to O within 1.3.", "film's_making": "The film is modelled by 7 cubic, periodic and stoichiometric cells of 153 atoms, with no surface and no hydrogen of their own. A learned potential cooled each from a melt, at 30 K/ps from 1,900 to 700 K, at no pressure. Most compositions were cooled more slowly, but those like this one then tend to crystallise. 3 more of this film's cells were dropped for beginning to crystallise. r²SCAN relaxed the cells to zero pressure, though a cube keeps a shear stress of about 1 GPa, and aged them: it put a vacancy (neutral, and +2) or a proton at each O, or a hydride beside each metal atom, relaxed, undid that and relaxed again, and kept any form that was over 0.04 eV lower with no O–O or metal–metal bond. A wider search can still find lower ones. A sputtered or ALD film isn't made so, and its structure may differ.", "known_errors": "Against PySCF's r²SCAN with all electrons in 11 small molecules, the gradients at In, Ga and Zn were on average 10 to 12% too small with the usual potentials, and 2 to 4% with semicore ones, which free the next s and p shells. With either they were about 4% too small at O, and 3% too large at H. In four cells of amorphous InGaZnO₄, semicore potentials raised In's by 10%, Ga's by 9% and Zn's by 4%. No value here is corrected for that. In five defects' cells with the usual potentials, a cutoff of 600 eV or four k-points moved an element's in r²SCAN by under 1% on average. No larger cell was tried, and no second code has repeated a film.", "lab_check": "Against seven measured couplings of Zn, Ga and O in crystalline oxides and hydroxides, r²SCAN's median miss was 20%, which misses our bar of 15%, LAK's 20% and HSE06's 18%. r²SCAN's were 20 to 26% too small at three Ga, 43% at the one Zn, and up to 17% too large at three O. With semicore potentials, which we tried afterwards, its median miss was 18%. We found none at In or H, or in a film.", "series": "Quadrupole couplings: single H atoms in oxygen vacancies in amorphous In–Zn oxide (In:Zn = 1:3)", "cell": {"name": "cell 3, site 77", "atoms_with_no_defect": "In18 Zn54 O81", "side_Å": 12.39, "film's_density_g/cm³": 6.03}, "charge": "+1", "hydrogen_is": "H on metal", "metals_about_the_vacant_site_in_the_perfect_film": "In2Zn2", "atoms_within_4_Å_of_the_defect_or_described_below,_by_their_numbers_in_this_cell,_xyz_in_Å": "the vacant site: 0.39 0.37 -0.09; H 152: 0.00 0.00 0.00; Zn 52: 0.17 -0.27 1.57; Zn 36: -1.78 -0.32 -0.18; In 4: 2.06 -1.07 -1.16; O 138: 1.42 0.47 -2.40; In 0: 2.36 1.79 0.86; O 141: -1.99 1.78 0.05; Zn 39: -0.52 2.97 -0.33; O 78: 1.23 1.07 2.46; O 75: 3.07 -0.18 0.41; O 123: -1.62 -0.70 -2.18; O 132: 0.74 -2.62 -1.03; O 150: -1.76 -2.35 0.15; Zn 22: -0.02 -2.91 0.82; O 106: 0.93 -1.94 2.17; Zn 46: -0.36 0.46 -3.15; O 91: -1.31 -0.30 2.95; O 87: 1.06 3.41 0.89; O 73: 0.63 3.44 -1.83; In 9: -1.15 -2.87 -2.01; O 77: -3.70 -0.19 0.55; O 82: 3.24 2.78 -0.76; In 14: 2.44 2.32 -2.71; Zn 49: -0.39 1.35 3.60", "nuclei": [{"nucleus": "²H of atom 152", "is": "an H on metal", "neighbours_(and_how_many_O_each_metal_has)": "Zn at 1.60 Å (3 O), Zn at 1.82 Å (4 O); nearest O at 2.67 and 2.81 Å", "C_Q_MHz": {"r²SCAN": 0.045, "LAK": 0.046, "HSE06": 0.046}, "η": {"r²SCAN": 0.77, "LAK": 0.78, "HSE06": 0.82}}, {"nucleus": "¹⁷O of atom 78", "is": "the most changed O within 4 Å", "neighbours_(and_how_many_O_each_metal_has)": "Zn at 1.93 Å (3 O), Zn at 2.00 Å (4 O), In at 2.09 Å (5 O), In at 2.13 Å (6 O)", "from_the_defect_Å": 2.77, "in_the_perfect_film": "Zn at 1.95 Å (4 O), Zn at 1.98 Å (4 O), In at 2.08 Å (6 O), In at 2.08 Å (6 O)", "moved_from_there_Å": 0.11, "in_the_perfect_film_in_r²SCAN": {"C_Q_MHz": 3.53, "η": 0.59}, "C_Q_MHz": {"r²SCAN": 4.02, "LAK": 3.74, "HSE06": 4.24}, "η": {"r²SCAN": 0.34, "LAK": 0.38, "HSE06": 0.32}}, {"nucleus": "⁶⁷Zn of atom 52", "is": "the nearest metal to an H on metal", "neighbours": "O at 1.93, 1.93 and 2.03 Å; H at 1.60 Å; nearest metal Zn at 2.62 Å", "from_the_defect_Å": 1.6, "in_the_perfect_film": "O at 1.92, 1.93, 1.95 and 1.99 Å; nearest metal Zn at 2.63 Å", "moved_from_there_Å": 0.12, "in_the_perfect_film_in_r²SCAN": {"C_Q_MHz": -14.8, "η": 0.79}, "C_Q_MHz": {"r²SCAN": 15.2, "LAK": 15.6, "HSE06": 15.8}, "η": {"r²SCAN": 0.78, "LAK": 0.79, "HSE06": 0.84}}], "other_atoms_within_4_Å": {"columns": "the atom (and its neighbours), its distance from the defect in Å, C_Q in MHz in the perfect film in r²SCAN, the same here in r²SCAN, LAK and HSE06, and η here in r²SCAN", "rows": ["Zn 36 (4 O and 1 H, was 5 O) 1.82 15.1 13.9 14.4 14.1 0.51", "In 4 (4 O, was 5 O) 2.45 119 -152 -152 -160 0.48", "O 138 (In2Zn, was In2Zn2) 2.54 3.19 4.69 4.32 4.96 0.45", "In 0 (5 O, was 6 O) 2.61 283 346 345 366 0.12", "O 141 (InZn3) 2.67 2.04 -2.18 -2.04 -2.29 0.94", "Zn 39 (4 O) 2.77 -25.1 -22.0 -22.4 -23.2 0.92", "O 75 (In3, was In4) 2.78 3.34 4.19 3.85 4.50 0.89", "O 123 (InZn3) 2.81 1.31 0.95 0.93 1.01 0.36", "O 132 (In2Zn2) 2.91 2.94 -3.60 -3.40 -3.83 0.82", "O 150 (InZn3) 2.94 -2.51 -2.38 -2.27 -2.46 0.77", "Zn 22 (4 O) 3.03 21.7 20.9 21.4 21.6 0.30", "O 106 (InZn3) 3.06 2.25 2.16 2.03 2.26 0.93", "Zn 46 (4 O) 3.16 16.3 17.4 17.8 17.9 0.42", "O 91 (InZn3) 3.24 -1.65 -1.74 -1.63 -1.91 0.22", "O 87 (InZn3) 3.26 -2.19 -2.48 -2.26 -2.65 0.88", "O 73 (InZn3) 3.54 -2.21 -2.49 -2.34 -2.66 0.23", "In 9 (6 O) 3.69 -165 -155 -154 -162 0.86", "O 77 (In2Zn2) 3.74 1.97 -1.68 -1.58 -1.86 0.80", "O 82 (In2Zn2) 3.80 2.12 2.07 1.90 2.20 0.34", "In 14 (6 O) 3.86 121 81 81 85 0.77", "Zn 49 (4 O) 3.87 14.0 16.6 17.0 17.1 0.61"]}, "run_times": ["r²SCAN ground state, with core levels and field gradients, in VASP, 2 runs (153 atoms): 362 to 436 s each on 16 vCPUs (AMD EPYC, Intel Xeon).", "LAK ground state, with core levels and field gradients, in VASP (153 atoms): 455 s on 16 vCPUs (Intel Xeon).", "HSE06 ground state, with core levels and field gradients, in VASP (153 atoms): 1,383 s on 16 vCPUs (Intel Xeon)."]}